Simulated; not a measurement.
{"formula": "HgSb2F12", "space_group": "P-1", "property": "spin–orbit splittings at the band edges", "method": {"name": "r²SCAN with spin–orbit coupling", "program": "dft", "known_error": "In our tests on 11 semiconductors with no atom heavier than tellurium, r²SCAN's split-off energies were typically 5% under the measured ones (in Carrier and Wei, arXiv:cond-mat/0403409), while its gaps are usually too narrow, and its spin splittings have had only one test against measurement (Sakano et al., arXiv:1205.3005)."}, "notes": ["The bands, and so the gap, were made self-consistent with spin–orbit coupling, with no atom moved.", "The crystal has an inversion, which with time reversal keeps every level twofold, so no band's spins are split.", "Coordinates of k are in the reciprocal axes of the conventional cell.", "The remaining notes are on the crystal's structure and ground state.", "The gap of a halide in r²SCAN+rVV10 is typically 25 to 35% too narrow, by our tests."], "values": {"r²SCAN_gap_without_the_coupling_eV": 3.8, "r²SCAN_gap_with_the_coupling_eV": 3.7, "valence_top_at": "zone-boundary point k = (0, 0.5, 0)", "conduction_bottom_at": "Γ", "valence_spin_splitting_meV": 0, "valence_spin_splitting_coefficient_α_eV_Å": 0, "conduction_spin_splitting_meV": 0, "conduction_spin_splitting_coefficient_α_eV_Å": 0}, "structure": {"cell": {"a": 5.044, "b": 5.473, "c": 8.618, "alpha": 103.39, "beta": 91.65, "gamma": 113.85}, "sites": [["Hg", "1a", 0, 0, 0], ["Sb", "2i", 0.2473, 0.4754, 0.726], ["F", "2i", 0.1491, 0.7485, 0.2774], ["F", "2i", 0.1897, 0.7218, 0.627], ["F", "2i", 0.23, 0.711, 0.9305], ["F", "2i", 0.3023, 0.2534, 0.5439], ["F", "2i", 0.3249, 0.2648, 0.8604], ["F", "2i", 0.3373, 0.2963, 0.224]], "relaxed_in": "r²SCAN+rVV10", "starting_structure": "a guess, made by putting other elements into another crystal's structure, and relaxing or resizing it with learned potentials"}, "ground_state": {"method": "r²SCAN+rVV10", "program": "dft", "energy_above_hull_meV_per_atom": 0, "magnetic_order": "none"}, "notes_on_the_results": {"notes": ["Without the coupling, the valence edge at the zone-boundary point k = (0, 0.5, 0) has three levels within 343 meV. With it, the second pair of levels there lies 147 meV lower than the first, and the third 439 meV lower. The closest fit to one threefold level has a split-off energy of 259 meV. That doesn't count as a value, since levels so far apart may be unrelated, and fit by chance.", "Without the coupling, the conduction edge isn't a threefold level that lies clear of the other bands, so it gets no split-off energy."]}, "run_times": {"this_property": ["r²SCAN single point (15 atoms, 48 k-points): 20 s on 4 vCPUs (Intel Xeon).", "r²SCAN single point (15 atoms, 216 k-points): 9 s on 16 vCPUs (Intel Xeon).", "r²SCAN single point with band energies (15 atoms, 48 k-points, bands at 189 k-points): 24 s on 16 vCPUs (Intel Xeon).", "r²SCAN single point with band energies (15 atoms, 48 k-points, bands at 29 k-points): 23 s on 4 vCPUs (Intel Xeon).", "r²SCAN+SOC single point with band energies (15 atoms, 48 k-points, with a search for the band edges over many further k-points): 21 s on 16 vCPUs (Intel Xeon).", "Together these used 17 vCPU-minutes."]}}